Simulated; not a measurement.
{"formula": "CsBiCrCl6", "space_group": "C2", "property": "magnetic ground state among collinear orders", "method": {"name": "r²SCAN+U+rVV10 (U = 1 eV on Cr)", "program": "dft", "known_error": "On oxides and halides with a U in our tests, it told rightly whether a magnet has a net moment or is an antiferromagnet in 158 of 184, missed measured ordered moments by 0.3 μB on average, and gave an order to 10 of 11 that really have none. Its competing phases and elements may have used any of our builds. Put on one zero, their energies agreed within 0.13 meV per atom in nine of ten, but about one magnetic run in fifty ended in another state."}, "notes": ["The moments are spins alone, and a site's is that within a sphere whose radius is about 0.4 of its atom's shortest bond.", "The values with spin–orbit coupling rest on a further run, with no atom moved and the spins started along c. All the others leave it out.", "In our tests on five chlorides and bromides, the gap in r²SCAN with a U was up to 1.5 eV too narrow.", "With spin–orbit coupling a gap in r²SCAN+U+rVV10 is usually too narrow, so it needn't be nearer the real one than the gap without."], "caution": "Some of these results are doubtful; see the notes after them.", "structure": {"cell": {"a": 6.959, "b": 11.563, "c": 7.621, "beta": 92.85}, "sites": [["Cs", "2a", 0, 0, 0], ["Bi", "2b", 0, 0.3422, 0.5], ["Cr", "2b", 0, 0.6809, 0.5], ["Cl", "4c", 0.1291, 0.534, 0.6943], ["Cl", "4c", 0.1689, 0.8263, 0.6781], ["Cl", "4c", 0.1878, 0.2013, 0.7203]], "relaxed_in": "r²SCAN+U+rVV10 (U = 1 eV on Cr)", "starting_structure": "a calculated one from the Alexandria database"}, "values": {"magnetic_order": "ferromagnetic", "kind_of_order_is_decided_in_this_method": false, "net_moment_μB_per_formula_unit": 4.0, "magnetisation_T": 0.15, "site_moments_μB": {"Cr": 3.45}, "with_spin_orbit": {"sizes_of_spin_moments_μB": {"Cr": 3.45}, "net_spin_moment_μB_per_formula_unit": 4.0}, "without_it_on_the_same_k_points": {"sizes_of_spin_moments_μB": {"Cr": 3.45}, "net_spin_moment_μB_per_formula_unit": 4.0}, "list_of_orders": [{"order": "spins opposed in half of the Cr–Cr pairs at 6.75 Å and all at 7.62 Å", "energy_meV_per_magnetic_atom": -0.1}, {"order": "spins opposed in half of the Cr–Cr pairs at 6.75 Å and none at 7.62 Å", "energy_meV_per_magnetic_atom": -0.1}, {"order": "spins opposed in none of the Cr–Cr pairs at 6.75 Å and all at 7.62 Å", "energy_meV_per_magnetic_atom": 0.0}, {"order": "parallel spins", "energy_meV_per_magnetic_atom": 0}, {"order": "spins opposed in all of the Cr–Cr pairs at 6.75 Å and all at 7.62 Å", "energy_meV_per_magnetic_atom": 0.3}]}, "ground_state": {"method": "r²SCAN+U+rVV10", "program": "dft", "energy_above_hull_meV_per_atom": 63}, "notes_on_the_results": {"notes": ["By their coarse meshes of k-points, the list's energies can be several meV off.", "The lowest orders that were compared lie within 1 meV per magnetic atom of each other, so in this method the crystal would order only below about 10 K, if at all, unless other pairs of spins couple more strongly.", "The magnetic order is undecided, since the lowest states are too close to rank with confidence. One of them has opposed spins and no net moment, and the values are for another.", "No state is clearly lower than this one, of those found from six collinear starts. The list's distances and energies, per Cr, are from rougher runs with fewer k-points, on the structure relaxed from parallel spins. With the full k-points, and relaxed only where that promised a gain, the best other state lies 0.1 meV per Cr lower. That is so slight that parallel spins are shown by convention. The gap depends on the order: in r²SCAN+U+rVV10 and on the same k-points, another state, with opposed spins and no net moment, has a gap that is 0.08 eV wider. The list leaves out further states, from +0.3 up.", "The electrons with a U may settle in several states, and this is the lowest that a search found in this cell."]}}